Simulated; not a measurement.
{"formula": "Ba3CaLa2Cu6O13", "space_group": "Cm", "property": "magnetic ground state among collinear orders", "method": {"name": "r²SCAN+U (U = 3 eV on Cu)", "program": "dft", "known_error": "It can choose the wrong order, or give one to a crystal that really has none, and on three antiferromagnets of divalent Cu in our tests, r²SCAN with a U made the strongest coupling 1.3 to 1.9 times the measured one. Its competing phases and elements may have used any of our builds. Put on one zero, their energies agreed within 0.13 meV per atom in nine of ten, but about one magnetic run in fifty ended in another state."}, "notes": ["The moments are spins alone, and a site's is that within a sphere whose radius is about 0.4 of its atom's shortest bond.", "A label such as Cu1 counts that element's sites, in the structure's order.", "In our tests on ten oxides and oxychlorides of divalent Cu, the gap in r²SCAN with a U missed measured ones by 0.4 eV on average, and was from 1.0 too narrow to 0.4 too wide."], "caution": "Some of these results are doubtful; see the notes after them.", "structure": {"cell": {"a": 7.741, "b": 7.833, "c": 11.838, "beta": 89.86}, "sites": [["Ba", "2a", 0, 0, 0], ["Ba", "2a", 0.0029, 0, 0.3878], ["Ba", "2a", 0.4966, 0, 0.0045], ["Ca", "2a", 0.5012, 0, 0.7034], ["La", "2a", 0.5065, 0, 0.4099], ["La", "2a", 0.9997, 0, 0.6956], ["Cu", "4b", 0.249, 0.2505, 0.5526], ["Cu", "4b", 0.2542, 0.2257, 0.2034], ["Cu", "4b", 0.2502, 0.2502, 0.8378], ["O", "2a", 0.2506, 0, 0.8267], ["O", "2a", 0.2541, 0, 0.5541], ["O", "2a", 0.3292, 0, 0.235], ["O", "2a", 0.7452, 0, 0.5659], ["O", "2a", 0.7507, 0, 0.8286], ["O", "4b", 0.219, 0.2906, 0.3511], ["O", "4b", 0.2503, 0.2569, 0.0521], ["O", "4b", 0.4983, 0.2445, 0.5585], ["O", "4b", 0.5004, 0.2506, 0.8257]], "relaxed_in": "r²SCAN+U (U = 3 eV on Cu)", "starting_structure": "a calculated one from the Materials Project"}, "values": {"magnetic_order": "antiferromagnetic", "kind_of_order_is_decided_in_this_method": true, "net_moment_μB_per_formula_unit": 0.0, "site_moments_μB": {"Cu1": [0.58, -0.58], "Cu2": [0.51, -0.51], "Cu3": [0.58, -0.58], "O6": [0.06, -0.06], "O7": [0.1, -0.1]}, "list_of_orders": [{"order": "the ground state's order (spins opposed in all of the Cu1–Cu3 pairs at 3.38 Å, all of the Cu2–Cu2 pairs at 3.54 Å, all of the Cu1–Cu1 pairs at 3.87 Å, all of the Cu3–Cu3 pairs at 3.87 Å, all of the Cu1–Cu2 pairs at 4.14 Å and none of the Cu2–Cu3 pairs at 4.33 Å)", "energy_meV_per_magnetic_atom": -135}, {"order": "spins opposed in all of the Cu1–Cu3 pairs at 3.38 Å, all of the Cu2–Cu2 pairs at 3.54 Å, all of the Cu1–Cu1 pairs at 3.87 Å, all of the Cu3–Cu3 pairs at 3.87 Å, none of the Cu1–Cu2 pairs at 4.14 Å and all of the Cu2–Cu3 pairs at 4.33 Å", "energy_meV_per_magnetic_atom": -134}, {"order": "spins opposed in all of the Cu1–Cu3 pairs at 3.38 Å, all of the Cu2–Cu2 pairs at 3.54 Å, all of the Cu1–Cu1 pairs at 3.87 Å, all of the Cu3–Cu3 pairs at 3.87 Å, all of the Cu1–Cu2 pairs at 4.14 Å and all of the Cu2–Cu3 pairs at 4.33 Å", "energy_meV_per_magnetic_atom": -134}, {"order": "parallel spins", "energy_meV_per_magnetic_atom": 0}]}, "ground_state": {"method": "r²SCAN+U", "program": "dft", "energy_above_hull_meV_per_atom": 19}, "notes_on_the_results": {"notes": ["By their coarse meshes of k-points, the list's energies can be several meV off.", "Spins are opposed in all of the Cu1–Cu3 pairs at 3.38 Å and in all of the Cu2–Cu2 pairs at 3.54 Å. The pairs that O bridges at over 140° are Cu–O–Cu at 3.87 to 4.14 Å (152 to 177°), all opposed; and Cu–O–Cu at 4.33 Å (171°), all parallel.", "This is the lowest state found from 57 collinear starts. The list's distances and energies, per Cu, are from rougher runs with fewer k-points, on one structure close to the final one. With the two compared states relaxed and with the full k-points, this state lies 126 meV per Cu below parallel spins. The list leaves out further states, from −133 up. In the list, the state at 0 is a metal.", "The electrons with a U may settle in several states, and this is the lowest that a search found in this cell."]}}